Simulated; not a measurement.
{"formula": "Al2SbAs", "space_group": "P-4m2", "property": "point defect", "of": {"defect": "Sb vacancy"}, "method": {"name": "r²SCAN+rVV10 supercell at one k-point, searched from several starting structures in PBEsol, corrected for its size, and set against HSE06's band edges, with the energies of the states that are stable or nearly so from a larger supercell of 96 atoms", "program": "VASP 6.6.1, with our DFT code for the band edges and the permittivity, and pydefect 0.10.1 for the correction", "known_error": "Seven anion vacancies' levels were 0.6 eV from measured ones on average; formation energies were 0.5 eV off for Schottky and Frenkel pairs, nearly all in halides, and a like calculation of neutral oxygen vacancies was 0.8 eV off; those tests had no larger supercell."}, "notes": ["Charges from +3 to −3 were calculated, in a supercell of 48 atoms whose images lie 11.1 Å apart. There, at one mean-value k-point, away from Γ, VASP relaxed 19 defect structures with PBEsol, and then, with r²SCAN+rVV10, the best at each charge that the defect held. A relaxation stops, often at its first step in the second functional, once it is predicted to gain under 4 meV more in the first or 8 meV in the second, and that gain is counted. One that runs out of steps may have up to 50 meV left. The size correction (after Kumagai and Oba) uses a static permittivity of 11.0 to 11.2 by axis.", "The remaining notes are on the crystal's structure and ground state.", "Without spin–orbit coupling, a narrow gap in r²SCAN+rVV10 of a compound of Sb, Te, Hg or Tl can be too wide as well as too narrow.", "With spin–orbit coupling a gap in r²SCAN+rVV10 is usually too narrow, so it needn't be nearer the real one than the gap without."], "caution": "Some of these results are doubtful; see the notes after them.", "structure": {"cell": {"a": 4.177, "c": 5.92}, "sites": [["Al", "2g", 0, 0.5, 0.2692], ["Sb", "1a", 0, 0, 0], ["As", "1c", 0.5, 0.5, 0.5]], "relaxed_in": "r²SCAN+rVV10", "starting_structure": "an ordered model of a disordered alloy, made by putting other elements into a structure from the Materials Project or the Crystallography Open Database and relaxing it with the learned potential PET-OMat"}, "values": {"host_band_gap_eV": 1.33, "stable_charges": [1, -1], "further_charges_may_be_stable": true, "transition_levels": [{"charges": "+1/-1", "above_valence_band_eV": 0.48, "below_conduction_band_eV": 0.85}], "formation_energy_with_fermi_level_at_valence_band_top_eV": {"+3": 2.64, "+2": 2.55, "+1": 2.33, "0": 2.82, "-1": 3.29, "-2": 5.14}, "formation_energy_with_fermi_level_in_mid_gap_eV": 2.62, "growth_for_these_energies": {"favours_the_defect": "most", "chemical_potentials_from_elements_at_0_K_eV": {"Sb": -0.47}, "in_equilibrium_with": ["the phases into which the crystal would decompose, in its place", "elemental Al", "solid AlAs from the Materials Project"]}, "opposite_growth": {"chemical_potentials_from_elements_at_0_K_eV": {"Sb": 0.0}, "in_equilibrium_with": ["the phases into which the crystal would decompose, in its place", "elemental Sb"], "adds_to_formation_energy_eV": 0.48}, "capture_of_a_carrier": {"charge_before": 1, "captures": "electron", "zero_phonon_line_eV": 0.83, "relaxation_energy_eV": 0.43, "mean_phonon_energy_meV": 18, "huang_rhys_factor": 24.1, "classical_barrier_to_nonradiative_capture_eV": 0.1, "emission_peak_if_radiative_eV": 0.41, "emission_width_at_300_K_eV": 0.36}}, "ground_state": {"method": "r²SCAN+rVV10", "program": "our DFT code", "energy_above_hull_meV_per_atom": 37, "magnetic_order": "none"}, "repeats": [{"of": "the study of a defect", "report": ["With r²SCAN+rVV10, our DFT code recomputed the charge states that are stable or nearly so, on VASP's structures, with its own PAW files and elemental energies. The conditions of growth, the permittivity and HSE06's shift of the band edges weren't recomputed. Our DFT code's orbitals weren't examined, so VASP's runs decide which states count, and which of them move with a band edge. The larger supercell wasn't repeated, so our DFT code's energies are the first one's, with the changes that VASP found in the larger. VASP's values are in brackets. Counting from the valence-band top, it has (+1/−1) at 0.50 eV (0.48 eV). The defect's formation energy in mid-gap is 2.70 eV (2.63 eV), and its emission peaks at 0.40 eV (0.41 eV). The band is 0.35 eV wide (0.36 eV) at 300 K, but that keeps the phonons' energy from VASP's forces. The light is that of the transition that was picked from VASP's levels, and its relaxation is 0.41 eV (0.43 eV)."], "run_times": {"this_calculation": ["Our DFT code, r²SCAN+rVV10 single point, 6 runs (1 k-point): from 14 s (47 atoms, charged cell) to 33 s (47 atoms, spin-polarised, charged cell) on 4 vCPUs (AMD EPYC), summing to 2.2 min.", "pydefect, finite-size charge corrections, 4 runs: 2 s each on 4 vCPUs (AMD EPYC), summing to 8 s.", "Our DFT code, r²SCAN+rVV10 single point with band energies, 2 runs (4 atoms, 245 k-points): 6 s (bands at 4 k-points) and 8 s (bands at 26 k-points) on 4 vCPUs (AMD EPYC).", "Together these used 10 vCPU-minutes."]}}], "notes_on_the_results": {"notes": ["Aligned by the mean electrostatic potential, HSE06's valence-band top lies 0.22 eV below r²SCAN+rVV10's, and its conduction-band bottom 0.09 eV above r²SCAN+rVV10's, whose gap is 1.02 eV with the supercell's settings. These values leave out spin–orbit coupling, which narrows the ground state's gap by 0.17 eV. Unless it is said below, a deep level stays put while those edges move, so its depth changes by that edge's shift.", "With r²SCAN+rVV10, VASP also relaxed the states that are stable or nearly so in a larger supercell, of 96 atoms whose images lie 14.5 Å apart, and corrected them likewise. That changed their energies by +0.07 eV at +3, +0.10 eV at +2, +0.23 eV at +1, +0.18 eV at 0 and +0.21 eV at −1. The results include those changes, while the structures, the relaxation that follows a capture and any other state's energy are the first cell's. Counting from the valence-band top, the first cell alone gave (+1/−1) at 0.49 eV. A still larger cell might move the formation energy by up to as much again, either way.", "The level (+1/−1) takes more than one electron at once, but there the charge 0 lies 0.02 eV higher, so near that a negative U isn't shown.", "At a charge of +1, its 4 nearest Al (at first 2.63 Å away) move by up to 0.4 Å outwards and 0.5 Å inwards. At a charge of −1, its 4 nearest Al (at first 2.63 Å away) move about 0.4 Å inwards.", "At a charge of +3 it or the atoms near it can rearrange, but the best such structure that was found misses being stable by 0.32 eV where it comes nearest: its 4 nearest Al (at first 2.63 Å away) move about 0.45 Å outwards.", "These energies put the crystal 37 meV per atom above its competing phases of other formulas, so it is taken as level with them, which narrows the chemical potentials' range or fixes them.", "At a charge of +1 the defect can capture an electron from the conduction-band bottom, which frees 0.83 eV. The atoms then move, by 4.7 amu^½ Å in mass-weighted distance, and give 0.43 eV to phonons, so the emission peaks at 0.41 eV. Of that relaxation, 0.03 eV is the correction for the cell's size, mostly for the ions' polarisation beyond it. The motion and its forces are only those within the cell. By the forces that set off that motion, the phonons' mean energy is 18 meV, and so the Huang–Rhys factor is 24. That makes the band 0.20 eV wide at half its height in the cold, and 0.36 eV at 300 K. The two states' parabolas cross 0.10 eV up, which is the classical barrier to capture without light. Any error in HSE06's gap passes into these energies. This capture is at the level (+1/0), 0.50 eV above the valence-band top and 0.83 eV below the conduction-band bottom. That isn't among the levels above, since the state at a charge of 0 misses being stable by 0.02 eV where it comes nearest. In that state, with one unpaired electron and 34% of the atoms' spin on two Al, its 4 nearest Al (at first 2.63 Å away) move by 0.1 to 0.5 Å inwards. Stiff modes rule the phonons' mean energy, so the Huang–Rhys factor is a lower bound. In our tests in GaN, this method's emission peaks were 0.15 to 0.9 eV too low.", "With the Fermi level at the valence-band top, the formation energy is 7.48 eV at a charge of −3. By these runs that charge is never stable, and in a larger cell the defect may not keep it.", "At a charge of −2, where it isn't stable, the last carriers may be the band's own, which only so small a cell holds near the defect."]}, "run_times": {"this_property": ["Our DFT code, r²SCAN single point, 2 runs (4 atoms): 5 s (96 k-points) and 9 s (392 k-points) on 4 vCPUs (AMD EPYC).", "Our DFT code, r²SCAN single point with band energies, 3 runs (4 atoms): from 5 s (96 k-points, bands at 78 k-points) to 5 s (245 k-points, bands at 4 k-points) on 4 vCPUs (AMD EPYC), summing to 15 s.", "Our DFT code, HSE06 single point with band energies (4 atoms, 245 k-points, bands at 4 k-points): 29 s on 16 vCPUs (AMD EPYC).", "Our DFT code, r²SCAN DFPT Γ-point phonons, permittivity and Born charges with their ground state (4 atoms, 216 k-points, 1,000-point k-mesh for the density and further k-points of its own for the field's response): 54 s on 4 vCPUs (AMD EPYC).", "pydefect, finite-size charge corrections, 28 runs: 2 to 4 s each on 4 vCPUs, summing to 63 s.", "Its runs, timed or not, include those on the perfect crystal, and any on an element, but not those behind its hull of competing phases."]}}